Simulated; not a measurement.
{"formula": "LiNbO3", "space_group": "R3c", "property": "point defect", "of": {"defect": "interstitial Ti"}, "method": {"name": "r²SCAN supercell at one k-point, searched from several starting structures in PBEsol, corrected for its size, and set against HSE06's band edges, with the energies of the states that are stable or nearly so from a larger supercell of 190 atoms", "program": "VASP 6.6.1, with our DFT code for the band edges and the permittivity, and pydefect 0.10.1 for the correction", "known_error": "Twenty-nine levels of Ti to Cu, nearly all in tetrahedral semiconductors, were 0.2 eV from measured ones on average, but both in gaps of over 3.5 eV were 0.8 too high; formation energies were 0.5 eV off for Schottky and Frenkel pairs, nearly all in halides, and a like calculation of neutral oxygen vacancies was 0.8 eV off; those tests had no larger supercell."}, "notes": ["Charges from +4 to +2 were calculated, in a supercell of 80 atoms whose images lie 10.3 Å apart. There, at one mean-value k-point, away from Γ, VASP relaxed twelve defect structures with PBEsol, and then, with r²SCAN, the best at each charge that the defect held. A relaxation stops, often at its first step in the second functional, once it is predicted to gain under 4 meV more in the first or 8 meV in the second, and that gain is counted. One that runs out of steps may have up to 50 meV left. The size correction (after Kumagai and Oba) uses a static permittivity of 24 to 39 by axis.", "Where Ti has a partly filled d or f shell, its levels are less sure, since r²SCAN misplaces such a shell.", "The remaining notes are on the crystal's structure and ground state.", "In a wide-gap oxide of Ti, V, Nb, Ta, Mo or W, the gap in r²SCAN is typically 0 to 15% below the measured edge of absorption, by our tests."], "caution": "Some of these results are doubtful; see the notes after them.", "structure": {"cell": {"a": 5.137, "c": 13.885}, "sites": [["Li", "6a", 0, 0, 0], ["Nb", "6a", 0, 0, 0.2178], ["O", "18b", 0.0448, 0.3436, 0.2808]], "relaxed_in": "r²SCAN", "starting_structure": "a measured one from the Crystallography Open Database"}, "values": {"host_band_gap_eV": 5.03, "stable_charges": null, "transition_levels": [{"charges": "+4/+3", "above_valence_band_eV": null, "below_conduction_band_eV": null}, {"charges": "+3/+2", "above_valence_band_eV": null, "below_conduction_band_eV": null}, {"charges": "+2/+1", "above_valence_band_eV": null, "below_conduction_band_eV": null}], "formation_energy_with_fermi_level_at_valence_band_top_eV": {"+4": -14.01, "+3": null, "+2": -6.06, "+1": null}, "formation_energy_with_fermi_level_in_mid_gap_eV": -3.95, "growth_for_these_energies": {"favours_the_defect": "most", "chemical_potentials_from_elements_at_0_K_eV": {"Ti": -2.87}, "in_equilibrium_with": ["solid TiO₂ from the Materials Project", "solid LiNbO₂ from the Materials Project"]}, "unpaired_electrons": {"+4": 0, "+3": 1, "+2": 0}}, "ground_state": {"method": "r²SCAN", "program": "our DFT code", "energy_above_hull_meV_per_atom": 0, "magnetic_order": "none"}, "notes_on_the_results": {"notes": ["Aligned by the mean electrostatic potential, HSE06's valence-band top lies 0.72 eV below r²SCAN's, and its conduction-band bottom 0.37 eV above r²SCAN's, whose gap is 3.94 eV with the supercell's settings. Unless it is said below, a deep level stays put while those edges move, so its depth changes by that edge's shift.", "With r²SCAN, VASP also relaxed the states that are stable or nearly so in a larger supercell, of 190 atoms whose images lie 13.7 Å apart, and corrected them likewise. That changed their energies by +0.14 eV at +4, +0.05 eV at +3 with the electron trapped and +0.08 eV at +2. The results include those changes, while the structures, the relaxation that follows a capture and any other state's energy are the first cell's. Counting from the valence-band top, the first cell alone gave (+4/+3) at 3.83 eV; (+3/+2) unsettled at 4.17 eV; (+2/+1) not settled; (+1/0) not settled. Not all of that is settled. A still larger cell might move the formation energy by up to as much again, either way.", "The charges' crossing (+4/+2) lies 3.97 eV above the valence-band top. The level (+2/+1) isn't settled: at a charge of +1, its electron might trap itself in so polar a crystal, and no distortion that would trap it was calculated. It isn't known whether the defect can turn negative.", "At a charge of +4, it has 6 O at 1.88 to 2.09 Å, and one Li atom has moved 3.0 Å away from it. At a charge of +2, it has 6 O at 1.99 to 2.05 Å, 1 Li at 2.39 Å and 1 Nb at 2.43 Å. At a charge of +3 the defect has the localised electron. 77% of its orbital is on one Ti. The Ti's 6 bonds to O, of 1.88 to 2.09 Å, lengthen by between 0.00 and 0.14 Å.", "From its element at 0 K, whatever else that would form, it costs 2.87 eV less.", "The following capture's numbers are only for information, and aren't settled, since the energy of one of its two charges isn't. At a charge of +3 the defect can capture a hole from the valence-band top, which frees 3.74 eV. The atoms then move, by 1.4 amu^½ Å in mass-weighted distance, and give 1.02 eV to phonons, so the emission peaks at 2.72 eV. Of that relaxation, 0.50 eV is the correction for the cell's size, mostly for the ions' polarisation beyond it. The motion and its forces are only those within the cell. By the forces that set off that motion, the phonons' mean energy is 75 meV, and so the Huang–Rhys factor is 14. That makes the band 0.65 eV wide at half its height in the cold, and 0.69 eV at 300 K. The two states' parabolas cross 1.8 eV up, which is the classical barrier to capture without light. Any error in HSE06's gap passes into these energies.", "These further numbers aren't settled. With a calculated band mass of 1.1 free-electron masses, a hydrogen-like model would bind the electron at a charge of +1 by roughly 0.054 eV.", "At a charge of +3 the electron settles deeply on Ti, whose empty d levels r²SCAN may put far too low, so that charge's energy and levels aren't settled. Whether a charge more negative than +1 is stable isn't known, since that turns on an energy that this method can't give.", "These numbers aren't settled, and are only for information. The charges that came out stable are +4, +3, +2, +1 and 0. With the Fermi level at the valence-band top, the formation energy came out at −10.27 eV at a charge of +3, −1.08 eV or less at +1 and 3.93 eV or less at 0. A bound isn't a run's energy, but that of the next charge with a weakly bound carrier added. A localised carrier's energy is from an orbital of the distorted cell without it, and moves with its band edge from r²SCAN to HSE06. Counted from the valence-band top, the runs put the level (+4/+3) at 3.74 eV and the level (+3/+2) at 4.21 eV.", "O₂ is taken as no richer than at 1000 K and 1 bar, and all else is at 0 K. With the Fermi level less than 3.50 eV above the valence-band top its energy is below zero, so it would form until it had pushed the Fermi level back.", "Each charge's spin was chosen at a k-point that splits degenerate levels, and in PBEsol unless another came close there, so a higher one may be the true one. Only its likeliest places were calculated, so a lower one may have been missed. At a charge of +4 it has pushed one Li so far that it may have taken that atom's site, and left that atom as the interstitial. The two may then cost less apart. Only the nearest neighbours are listed, so longer bonds may be left out. In such a compound of Nb, HSE06's gap may be too wide as well as too narrow, and the levels' depths err with it. The edges' error also passes into the formation energies of charged states, and of those with a shallow or localised carrier.", "This defect has no settled list of stable charges in r²SCAN, HSE06 or DD-RSH-CAM, so the functionals aren't compared on those, or on whether it has donor or acceptor levels. Of the levels that can be compared, (+4/+3) differs most: HSE06 and DD-RSH-CAM put it 73% and 63% of the way up their gaps, and differ by 10% of the gap. Levels that aren't settled in r²SCAN, HSE06 or DD-RSH-CAM are left out of this comparison, and the functionals may differ more on those. These results aren't independent: each hybrid starts from r²SCAN's structures and spins and tries no other charge, and r²SCAN takes HSE06's band edges."]}, "run_times": {"this_property": ["Our DFT code, r²SCAN single point (10 atoms, 108 k-points): 6 s on 4 vCPUs (AMD EPYC).", "Our DFT code, HSE06 single point with band energies (10 atoms, 4×4×4 k-mesh, bands at 5 k-points): 23 s on 16 vCPUs (AMD EPYC).", "Our DFT code, r²SCAN single point with band energies (10 atoms, 6×6×6 k-mesh, bands at 4 k-points): 8 s on 4 vCPUs (AMD EPYC).", "Our DFT code, r²SCAN DFPT Γ-point phonons, permittivity and Born charges with their ground state (10 atoms, 108 k-points, further k-points of its own for the field's response): 26 s on 4 vCPUs (AMD EPYC 9R45).", "pydefect, finite-size charge corrections, 26 runs: 2 to 4 s each on 4 vCPUs, summing to 60 s.", "Its runs, timed or not, include those on the perfect crystal, and any on an element, but not those behind its hull of competing phases."]}}